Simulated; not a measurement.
{"formula": "SrGa2S4", "space_group": "Fddd", "property": "relaxed structure and ground state", "method": {"name": "LDA", "program": "dft", "in_general": "The crystal is relaxed with density functional theory in a plane-wave PAW code, using LDA, the local density approximation, with spin. DFT starts from a learned potential's guess (PET-MAD or PET-OMat) where that lies near the starting structure, and from the starting structure too where the guess goes far. A few collinear magnetic orders are tried wherever a moment survives, and the relaxation keeps the starting symmetry unless such an order lowers it. All this is at 0 K, for perfectly ordered crystals, without zero-point energy, spin–orbit coupling, a Hubbard U or long-range dispersion forces.", "caveats": ["Its PAW files were made for PBE, and in tests two programs' LDA formation energies typically differed by 0.01 eV per atom, and by 0.02 in oxides."]}, "values": {"volume_Å3_per_atom": 22.06, "density_g_per_cm3": 3.82, "formation_energy_eV_per_atom": -1.234, "band_gap_eV": 2.64, "least_direct_gap_eV": 2.65, "magnetic_order": "none"}, "structure": {"origin_choice": 2, "cell": {"a": 12.016, "b": 20.143, "c": 20.417}, "sites": [["Sr", "8a", 0.125, 0.125, 0.125], ["Sr", "8b", 0.125, 0.125, 0.625], ["Sr", "16g", 0.125, 0.125, 0.3731], ["Ga", "32h", 0.085, 0.3045, 0.2497], ["Ga", "32h", 0.1242, 0.2616, 0.7506], ["S", "32h", 0.0013, -0.0001, 0.9158], ["S", "32h", 0.0014, 0.2504, 0.6661], ["S", "32h", 0.0013, 0.3436, 0.4989], ["S", "32h", 0.0153, 0.0808, 0.7512]], "relaxed_in": "LDA", "starting_structure": "a calculated one from the Materials Project", "before_relaxation": {"space_group": "Fddd", "origin_choice": 2, "cell": {"a": 12.242, "b": 20.575, "c": 20.993}, "sites": [["Sr", "8a", 0.125, 0.125, 0.125], ["Sr", "8b", 0.125, 0.125, 0.625], ["Sr", "16g", 0.125, 0.125, 0.3733], ["Ga", "32h", 0.0857, 0.3034, 0.2499], ["Ga", "32h", 0.1235, 0.2628, 0.7504], ["S", "32h", 0.001, 0, 0.9179], ["S", "32h", 0.0011, 0.2503, 0.6683], ["S", "32h", 0.0061, 0.3452, 0.499], ["S", "32h", 0.0149, 0.0772, 0.751]]}}, "notes_on_the_results": {"notes": ["Relaxed SrGa₂S₄: space group Fddd, 56 atoms in the primitive cell, 22.06 Å³ per atom, 3.82 g/cm³", "Neighbours: Sr1, Sr2 and Sr3 have 8 S at 3.02 to 3.06 Å. Ga1 and Ga2 have 4 S at 2.23 to 2.29 Å [GaS₄, with angles of 97 to 123°]. S1 and S2 have 2 Ga at 2.28 to 2.29 Å (82 to 83° apart) and 2 Sr at 3.03 to 3.06 Å. S3 and S4 have 2 Ga at 2.23 to 2.29 Å (112° apart) and 2 Sr at 3.02 to 3.03 Å. The shortest Ga–Ga distance is 3.00 Å and Sr–Ga 3.76 Å.", "Formation energy: −1.234 eV per atom, from fcc Sr (space group Fm-3m), α-Ga (space group Cmce) and orthorhombic S₈ (space group Fddd).", "Magnetism: no moments survive from a start with parallel spins.", "Band gap (LDA): 2.64 eV, indirect, from a point near k = (0, 0.67, 0) to a point near k = (0, 0.37, 0). At their nearest, the two edges' k-points lie 0.09 Å⁻¹ apart. The least direct gap is 2.65 eV, at a point near k = (0, 0.44, 0). Here k is in the reciprocal axes of the conventional cell."]}, "run_times": {"this_calculation": ["The learned potential PET-MAD, first guess at the structure, which DFT may not use (56 atoms): 9 s on 4 vCPUs (AMD EPYC).", "LDA single point, 2 runs (56 atoms): 18 s (32 k-points) and 19 s (2×2×2 k-mesh, spin-polarised) on 16 vCPUs (AMD EPYC).", "LDA relaxation (56 atoms, 2×2×2 k-mesh, 6 steps): 14 s on 16 vCPUs (AMD EPYC).", "LDA single point with band energies, 3 runs (56 atoms, 2×2×2 k-mesh): from 15 s (bands at 6 k-points) to 34 s (bands at 35 k-points) on 16 vCPUs, summing to 71 s.", "Together these used 33 vCPU-minutes."]}}